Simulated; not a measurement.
{"formula": "FeVSe3", "space_group": "P2_1", "property": "Bader charges", "method": {"name": "r²SCAN+rVV10, with Bader's analysis of the density", "program": "our DFT code", "known_error": "In our tests on over 100 crystals, our DFT code's and VASP's mean charges of an element differed by 0.01 e in the median, and by about 0.3 e at most, in perchlorates, where our DFT code's match a calculation with all the electrons."}, "notes": ["Sites are numbered by element in the order of the structure's list, and are given only where an element's atoms differ by 0.05 e or more.", "A Bader charge is not an oxidation state: in a salt it's usually smaller, and in an alloy it also counts how the atoms share the space.", "Our own script averages the atoms' charges, and gives any maximum of the density on a bond between two like atoms of a non-metal or metalloid to those atoms.", "The remaining notes are on the crystal's structure and ground state.", "r²SCAN's large moments can open a gap in a chalcogenide or pnictide of Fe, Co or Ni that is really a metal, as FeSe is, though a real gap may also be over twice as wide.", "r²SCAN+rVV10 can choose the wrong magnetic order, or give one to a crystal that really has none."], "values": {"mean_charges_e": {"Fe": 0.94, "V": 1.39, "Se": -0.78}, "charges_of_unlike_sites_e": {"Se1": -0.79, "Se2": -0.86, "Se3": -0.68}, "mean_basin_volumes_Å3": {"Fe": 12.7, "V": 10.4, "Se": 28.0}}, "structure": {"cell": {"a": 3.679, "b": 5.993, "c": 9.835, "beta": 99.27}, "sites": [["Fe", "2a", 0.1072, 0, 0.2372], ["V", "2a", 0.3094, 0.8736, 0.6708], ["Se", "2a", 0.1247, 0.6095, 0.2279], ["Se", "2a", 0.2433, 0.1615, 0.4585], ["Se", "2a", 0.4442, 0.6446, 0.885]], "relaxed_in": "r²SCAN+rVV10", "starting_structure": "a calculated one from the Alexandria database"}, "ground_state": {"method": "r²SCAN+rVV10", "program": "our DFT code", "energy_above_hull_meV_per_atom": 71, "magnetic_order": "antiferromagnetic"}, "notes_on_the_results": {"notes": ["The remaining notes are on the crystal's structure and ground state.", "The crystal's relaxation began in space group Ama2 with 10 atoms in the primitive cell, and didn't keep that symmetry."]}, "run_times": {"this_property": ["Our DFT code, r²SCAN+rVV10 single point with Bader charges (20 atoms, 96 k-points, spin-polarised): 18 min on 4 vCPUs (Intel Xeon)."]}}